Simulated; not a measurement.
{"formula": "RbNaZn3O4", "space_group": "Cm", "property": "refractive index and optical absorption", "method": {"name": "r²SCAN by independent particles, moved to HSE06's gap, without excitons, local fields, phonons or spin–orbit coupling", "program": "dft", "known_error": "In our tests on 54 crystals with direct gaps over 1.2 eV, it missed the refractive index measured below the gap by 3% on average, while Abbe numbers were about a quarter too high, and absorption near the edge was often only half the measured."}, "notes": ["The onsets share the error of HSE06's gap. In our tests on 31 oxides and halides of Zn, Cd, Ga, In, Ge, Sn or Sb, HSE06's gap was nearly always narrower than the measured one, by 0.55 eV on average.", "The remaining notes are on the crystal's structure and ground state.", "The gap of an oxide of Zn, Cd, In or tetravalent Sn in r²SCAN is often half the real one."], "values": {"refractive_index_at_long_wavelengths": 1.85, "electronic_permittivity": 3.41, "refractive_index_at_589_nm": 1.91, "refractive_index_at_589_nm_by_polarisation": {"at 56° from a": 1.87, "along b": 1.92, "at 13° from c": 1.92}, "birefringence_at_long_wavelengths": 0.04, "birefringence_at_589_nm": 0.052, "abbe_number": 15, "onset_of_direct_absorption_at_1_per_μm_eV": 2.98, "onset_above_band_gap_eV": 0.05, "onset_of_direct_absorption_at_10_per_μm_eV": 3.88, "direct_absorption_at_589_nm_per_μm": 0, "efficiency_of_an_ideal_solar_cell_0.5_μm_thick_by_direct_absorption_percent": 4.8}, "structure": {"cell": {"a": 11.837, "b": 3.419, "c": 8.346, "beta": 133.16}, "sites": [["Rb", "2a", 0, 0, 0], ["Na", "2a", 0.3817, 0, 0.5538], ["Zn", "2a", 0.1949, 0, 0.8325], ["Zn", "2a", 0.6376, 0, 0.4485], ["Zn", "2a", 0.8178, 0, 0.1997], ["O", "2a", 0.2142, 0, 0.6226], ["O", "2a", 0.4068, 0, 0.1977], ["O", "2a", 0.6331, 0, 0.8657], ["O", "2a", 0.7418, 0, 0.3393]], "relaxed_in": "r²SCAN", "starting_structure": "a calculated one, made by putting other elements into a structure from the Materials Project or the Crystallography Open Database and relaxing it with the learned potential PET-OMat"}, "ground_state": {"method": "r²SCAN", "program": "dft", "energy_above_hull_meV_per_atom": 8, "magnetic_order": "none"}, "notes_on_the_results": {"notes": ["Every transition is moved up by 1.14 eV, which makes the least direct gap 2.93 eV, as in HSE06. That is also its band gap.", "The transition across r²SCAN's least direct gap, at Γ, is allowed: its Kane energy 2|p|²/m is 1.15 eV, as a mean over polarisations. Another strong transition lies only 0.09 eV higher, and isn't counted.", "Some polarisation reaches 1 per μm at 2.94 eV, and at 3.32 eV all of them do, a spread of 0.38 eV. The first polarisation lies along b and the last at 62° from a, 90° apart.", "Up to 10 eV, the mean ε₂, smoothed by 0.1 eV, has peaks of 2.5 at 8.2 eV and 2.4 at 8.9 eV.", "Sunlight (AM1.5G) offers 2.3 mA/cm² above the band gap of 2.93 eV, of which a film 500 nm thick on a mirror, with no reflection at its front, absorbs 2.0. With only the radiative loss of a perfect absorber with that gap, a film's efficiency would be 4.8%."]}, "run_times": {"this_property": ["HSE06 single point with band energies (9 atoms, 81 k-points, bands at 5 k-points): 14 s on 16 vCPUs (AMD EPYC 9R45).", "r²SCAN single point with independent-particle optics (9 atoms, 160 k-points, 80-point k-mesh for the optics, 67 bands, k·p interpolation between the k-points): 79 s on 4 vCPUs (Intel Xeon).", "r²SCAN single point with independent-particle optics (9 atoms, 160 k-points, 1 k-point for the optics, 14 empty bands): 31 s on 4 vCPUs (Intel Xeon).", "Together these used 11 vCPU-minutes."]}}